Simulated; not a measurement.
{"formula": "C4H8CuN4O8", "space_group": "C2/c", "property": "band gap and magnetic moments under pressure", "method": {"name": "r²SCAN+rVV10, from cells of slightly less and more volume with the shape and atoms relaxed, at 0 K", "program": "dft", "known_error": "In our tests of r²SCAN on nine mostly stiff crystals without moments, the gap's dE/d ln V was on average 1.0 eV from the measured one and its dE/dP 7 meV per GPa, though a soft crystal's error per GPa can be many times that, and those tests say nothing of a magnet's slopes."}, "notes": ["Its molecules, chains or layers are only weakly bound to one another, so the modulus, and any slope per GPa, is rough.", "The remaining notes are on the crystal's structure and ground state.", "Without a U, the gap in r²SCAN+rVV10 of a compound with moments on an open d shell can be several times too narrow.", "r²SCAN+rVV10 can choose the wrong magnetic order, or give one to a crystal that really has none."], "structure": {"cell": {"a": 11.714, "b": 11.385, "c": 7.411, "beta": 112.22}, "sites": [["Cu", "4c", 0.25, 0.25, 0], ["C", "4e", 0, 0.0297, 0.25], ["C", "4e", 0, 0.7945, 0.25], ["C", "8f", 0.1005, 0.0333, 0.8718], ["O", "8f", 0.1307, 0.2352, 0.5043], ["O", "8f", 0.1329, 0.4165, 0.415], ["O", "8f", 0.1394, 0.3641, 0.0621], ["O", "8f", 0.1977, 0.3734, 0.7218], ["N", "8f", 0.101, 0.1509, 0.8678], ["N", "8f", 0.1537, 0.3393, 0.5477], ["H", "4e", 0, 0.1246, 0.25], ["H", "4e", 0, 0.6998, 0.25], ["H", "8f", 0.1393, 0.4452, 0.0145], ["H", "8f", 0.1395, 0.3709, 0.1948], ["H", "8f", 0.1819, 0.0094, 0.4737]], "relaxed_in": "r²SCAN+rVV10", "starting_structure": "a measured one from the Crystallography Open Database"}, "values": {"gap_slope_with_pressure_meV_per_GPa": 87.6, "gap_slope_with_log_volume_eV": -2.29, "least_direct_gap_slope_with_log_volume_eV": -2.34, "log_moment_slope_with_log_volume": null, "hydrostatic_bulk_modulus_GPa": 26.1}, "ground_state": {"method": "r²SCAN+rVV10", "program": "dft", "energy_above_hull_meV_per_atom": 460, "band_gap_eV": 1.5, "magnetic_order": "antiferromagnetic"}, "notes_on_the_results": {"notes": ["With 2% less and more volume (steps of 0.02 in ln V), and the shape and atoms relaxed, in the same magnetic order, the pressure changes by +0.57 and −0.47 GPa, which is a bulk modulus of 26.1 GPa. Each 1% of volume changes a by 0.73%, b by 0.24% and c by 0.25%, and the angles too.", "The r²SCAN+rVV10 gap changes by +47 meV when squeezed and by −44 meV when stretched, so dE/d ln V is −2.29 eV and dE/dP is 87.6 meV per GPa.", "The least direct gap changes by +49 meV when squeezed and by −45 meV when stretched, so its dE/d ln V is −2.34 eV and its dE/dP is 89.5 meV per GPa.", "The moments are too weak for a slope, at 0.043 μB per atom. From the squeezed cell to the stretched one, the integral of the spin density's size is 0.043, 0.043 and 0.043 μB per atom.", "The remaining notes are on the crystal's structure and ground state.", "Its volume ends 6% smaller than in the measured structure from which it began. The calculation leaves out thermal and zero-point expansion."]}, "run_times": {"this_property": ["r²SCAN+rVV10 relaxation in a fixed cell, 7 runs (50 atoms, 96 k-points, spin-polarised): from 69 s (2 steps) to 3.4 min (8 steps) on 16 vCPUs (AMD EPYC), summing to 16 min.", "r²SCAN+rVV10 single point with band energies, 3 runs (50 atoms, 96 k-points, bands at 81 k-points, spin-polarised): 57 to 70 s each on 16 vCPUs (AMD EPYC), summing to 3.2 min.", "Together these used 5.1 vCPU-hours."]}}